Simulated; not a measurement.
{"formula": "Np(PO4)F", "space_group": "C2/m", "property": "magnetic ground state among collinear orders", "method": {"name": "r²SCAN", "program": "dft", "known_error": "On compounds of Ce, Yb and the actinides in our tests, it told rightly whether a magnet has a net moment or is an antiferromagnet in 29 of 41, and gave moments to 30 of 43 that have no magnetic order."}, "notes": ["The moments are spins alone, and a site's is that within a sphere whose radius is about 0.4 of its atom's shortest bond.", "The values with spin–orbit coupling rest on a further run, with no atom moved and the spins started along c. All the others leave it out. A small change in an actinide's spin doesn't show that the coupling matters little.", "A partly filled 5f shell has several states in r²SCAN, and a calculation can end in one that is up to 0.1 eV per atom above the lowest, with another gap and another ranking of the magnetic orders.", "The moments on neptunium are the spins alone, without the orbital moment, which opposes the spin and is usually as large or larger. The real moments on neptunium, and their order, may be quite different, or they may vanish.", "r²SCAN puts the filled 5f levels of neptunium too high and the empty ones too low, so the real gap may be much wider than r²SCAN's, as it was by 1.5 to 2 eV in our tests of three dioxides."], "caution": "Some of these results are doubtful; see the notes after them.", "structure": {"cell": {"a": 9.017, "b": 6.961, "c": 6.504, "beta": 105.64}, "sites": [["Np", "4i", 0.2182, 0, 0.1445], ["P", "4i", 0.3523, 0, 0.7278], ["O", "4i", 0.2584, 0, 0.4956], ["O", "4i", 0.4761, 0, 0.2513], ["O", "8j", 0.193, 0.3266, 0.1509], ["F", "4i", 0.0216, 0, 0.82]], "relaxed_in": "r²SCAN", "starting_structure": "a calculated one from the Alexandria database"}, "values": {"magnetic_order": "antiferromagnetic", "kind_of_order_is_decided_in_this_method": true, "net_moment_μB_per_formula_unit": 0.0, "site_moments_μB": {"Np": [2.6, -2.6]}, "with_spin_orbit": {"sizes_of_spin_moments_μB": {"Np": 2.47}}, "without_it_on_the_same_k_points": {"sizes_of_spin_moments_μB": {"Np": 2.6}}, "list_of_orders": [{"order": "the ground state's order (spins opposed in all of the Np–Np pairs at 3.88 Å, half at 4.07 Å, half at 5.69 Å and none at 5.88 Å)", "energy_meV_per_magnetic_atom": -1.7}, {"order": "spins opposed in all of the Np–Np pairs at 3.88 Å, half at 4.07 Å, half at 5.69 Å and half at 5.88 Å", "energy_meV_per_magnetic_atom": -1.2}, {"order": "spins opposed in none of the Np–Np pairs at 3.88 Å, half at 4.07 Å, half at 5.69 Å and none at 5.88 Å", "energy_meV_per_magnetic_atom": -0.7}, {"order": "spins opposed in none of the Np–Np pairs at 3.88 Å, half at 4.07 Å, half at 5.69 Å and half at 5.88 Å", "energy_meV_per_magnetic_atom": -0.5}, {"order": "parallel spins", "energy_meV_per_magnetic_atom": 0}]}, "ground_state": {"method": "r²SCAN", "program": "dft", "energy_above_hull_meV_per_atom": 0}, "notes_on_the_results": {"notes": ["By their coarse meshes of k-points, the list's energies can be several meV off.", "Spins are opposed in all of the Np–Np pairs at 3.88 Å and in half at 4.07 Å. The spins form alternating (112) layers, 2.5 Å apart.", "This is the lowest state found from 15 collinear starts. The list's distances and energies, per Np, are from rougher runs with fewer k-points, on the structure relaxed from parallel spins. With the full k-points, and relaxed only where that promised a gain, this state lies 1.7 meV per Np below parallel spins. Relaxing this order promised next to no gain, so its structure is the one to which the parallel start relaxed. The list leaves out further states, from −0.3 up."]}}